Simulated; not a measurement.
{"formula": "ZnBe3O4", "space_group": "I-42m", "property": "orbital make-up of the electronic states", "method": {"name": "r²SCAN, with Löwdin's projections of the states", "program": "our DFT code", "known_error": "In our tests on 61 crystals, our DFT code and VASP agreed within 0.05 eV on a centre and 1 point on a share nine times in ten, but another choice of orbitals often changes a share by 10 to 60% of itself, and typically moves a centre by 0.1 eV, or by 0.3 for an early metal's d and 0.7 for a metal's p."}, "notes": ["Our DFT code projects the states on free atoms' orbitals, made orthogonal by Löwdin's method, and our own script averages over energy, so counts and shares are approximate.", "A shell's centre is the mean energy of the middle 80% of its filled states, over all its element's atoms, and its marks are the means around their 10% and 90% points. Its count includes its share of the bonds, so a formally empty shell has one too.", "What a shell has below the lowest energy that is counted, as in the 2s bands of N, O and F, is left out, so its count can be short.", "In our tests against measurement (in arXiv:1505.05245 and arXiv:2007.11150), r²SCAN put the d states of Zn and Cd 1.6 to 3.2 eV too high.", "Energies are from the valence-band top, and states are counted down to −12 eV, or −17 for Zn 3d. A shell may have gaps between its marks, so its centre is a mean and needn't be a level. Weight in a distant band can pull a mark far out, and the centre too.", "The shares of the highest filled and the lowest empty state are means over any states that are degenerate with them. Those within 0.3 eV can differ, since a flatter band nearby can outweigh that state.", "The remaining notes are on the crystal's structure and ground state.", "The gap in r²SCAN is typically 20 to 30% too narrow, by our tests."], "caution": "Some of these results are doubtful; see the notes after them.", "structure": {"cell": {"a": 4.021, "c": 7.839}, "sites": [["Zn", "2a", 0, 0, 0], ["Be", "2b", 0, 0, 0.5], ["Be", "4d", 0, 0.5, 0.25], ["O", "8i", 0.2209, 0.2209, 0.3631]], "relaxed_in": "r²SCAN", "starting_structure": "a calculated one from the Materials Project"}, "values": {"filled_shells": {"Zn 3d": {"electrons_per_atom": 9.9, "centre_eV": -4.06, "lower_mark_eV": -5.5, "upper_mark_eV": -1.4}, "O 2p": {"electrons_per_atom": 5.1, "centre_eV": -2.89, "lower_mark_eV": -5.5, "upper_mark_eV": -0.5}}, "shares_within_0.3_eV_of_the_valence_band_top_percent": {"O 2p": 82, "Zn 3d": 15, "the rest": 3}, "shares_within_0.3_eV_of_the_conduction_band_bottom_percent": {"O 2p": 8, "the rest": 92}, "shares_of_the_highest_filled_state_percent": {"O 2p": 86, "Zn 3d": 12, "the rest": 2}, "shares_of_the_lowest_empty_state_percent": {"O 2p": 6, "the rest": 94}}, "ground_state": {"method": "r²SCAN", "program": "our DFT code", "energy_above_hull_meV_per_atom": 83, "magnetic_order": "none"}, "notes_on_the_results": {"notes": ["The rest of the states lies in shells that aren't named, such as most elements' outer s, or in no orbital, as between the atoms. At the conduction-band bottom it is so large that the named shells are a poor description. Most metals' empty p shells aren't projected on, so their neighbours' counts and shares take in part of that weight."]}, "run_times": {"this_property": ["Our DFT code, r²SCAN single point with density of states (8 atoms, 7×7×7 k-mesh, 16×16×16 k-mesh for the density of states): 20 s on 4 vCPUs (AMD EPYC)."]}}